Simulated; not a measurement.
{"formula": "LuScNi4", "space_group": "F-43m", "property": "orbital make-up of the electronic states", "method": {"name": "r²SCAN, with Löwdin's projections of the states", "program": "our DFT code", "known_error": "In our tests on 61 crystals, our DFT code and VASP agreed within 0.05 eV on a centre and 1 point on a share nine times in ten, but another choice of orbitals often changes a share by 10 to 60% of itself, and typically moves a centre by 0.1 eV, or by 0.3 for an early metal's d and 0.7 for a metal's p."}, "notes": ["Our DFT code projects the states on free atoms' orbitals, made orthogonal by Löwdin's method, and our own script averages over energy, so counts and shares are approximate.", "A shell's centre is the mean energy of the middle 80% of its filled states, over all its element's atoms, and its marks are the means around their 10% and 90% points. Its count includes its share of the bonds, so a formally empty shell has one too.", "Energies are from the Fermi level, and states are counted down to −12 eV, or −17 for Lu 5d and Sc 3d. A shell may have gaps between its marks, so its centre is a mean and needn't be a level. Weight in a distant band can pull a mark far out, and the centre too.", "Densities of states are of both spins, and are converged to about 5%, except beside narrow peaks and in dips. Those at the Fermi level are averaged over about 0.1 eV, so beside a steep edge they take in its tail.", "The rest of the states lies in shells that aren't named, such as most elements' outer s, or in no orbital, as between the atoms. Most metals' empty p shells aren't projected on, so their neighbours' counts and shares take in part of that weight.", "The d shells of Lu and Sc are wide enough to take in part of the neighbours' states, so their weight in the filled states and at the Fermi level can be too high.", "r²SCAN puts Lu's filled 4f levels too high, so their centre is too shallow.", "These states are calculated without spin–orbit coupling, which would split Lu 4f."], "values": {"filled_shells": {"Lu 5d": {"electrons_per_atom": 2.5, "centre_eV": -2.79, "lower_mark_eV": -4.9, "upper_mark_eV": -0.7}, "Lu 4f": {"electrons_per_atom": 14.0, "centre_eV": -4.57, "lower_mark_eV": -4.6, "upper_mark_eV": -4.5}, "Sc 3d": {"electrons_per_atom": 1.9, "centre_eV": -2.36, "lower_mark_eV": -4.4, "upper_mark_eV": -0.5}, "Ni 3d": {"electrons_per_atom": 8.8, "centre_eV": -2.05, "lower_mark_eV": -3.5, "upper_mark_eV": -0.7}}, "states_at_the_fermi_level_per_eV_per_atom": 0.59, "mean_states_per_eV_per_atom_in_ranges_from_the_fermi_level": {"−1.5 to 0 eV": 1.51, "−0.3 to 0 eV": 0.67, "0 to 0.3 eV": 0.66, "0 to 1.5 eV": 0.83}, "shares_at_the_fermi_level_percent": {"Ni 3d": 53, "Lu 5d": 13, "Sc 3d": 11, "the rest": 23}, "states_at_the_fermi_level_per_eV_per_atom_of_its_element": {"Lu 5d": 0.44, "Lu 4f": 0.004, "Sc 3d": 0.4, "Ni 3d": 0.47}}, "structure": {"cell": {"a": 6.926}, "sites": [["Lu", "4a", 0, 0, 0], ["Sc", "4c", 0.25, 0.25, 0.25], ["Ni", "16e", 0.6248, 0.6248, 0.6248]], "relaxed_in": "r²SCAN", "starting_structure": "a calculated one from the Alexandria database"}, "ground_state": {"method": "r²SCAN", "program": "our DFT code", "energy_above_hull_meV_per_atom": 1, "magnetic_order": "none"}, "notes_on_the_results": {"notes": ["Within 1.5 eV of the Fermi level the density of states, per eV and atom and averaged over about 0.1 eV, is highest (3.25) at −1.20 eV. It stays above half of that from −1.43 to −0.83 eV. Within 1.5 eV of the Fermi level it is lowest (0.50) at +0.70 eV."]}, "run_times": {"this_property": ["Our DFT code, r²SCAN single point with density of states (6 atoms, 9×9×9 k-mesh, 17×17×17 k-mesh for the density of states): 62 s on 4 vCPUs (Intel Xeon)."]}}